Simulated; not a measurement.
{"property": "adsorption energy", "adsorbate": "Pt(MeCp)Me3", "adsorbate_name": "trimethyl(methylcyclopentadienyl)platinum", "adsorbate_formula": "C9H16Pt", "surface": "Ir(111), with a quarter layer of O in fcc hollows (2×2)", "series": ["Adsorption of Pt(MeCp)Me3 on metals with adsorbed O, changing the metal, with its usual cover of O"], "definition": "The energy of the slab with one adsorbate, less those of the relaxed clean slab and the free adsorbate, so that a negative one means binding. It has no zero-point, thermal or spin–orbit term.", "method": "Plane-wave PAW DFT, with a dipole correction and Gaussian smearing of 0.2 eV, extrapolated to none. r²SCAN+rVV10 relaxed the slabs at a cutoff of 570 eV with a shifted 2×2 mesh, and their energies are single points with a shifted 3×3 mesh. rev-vdW-DF2 and vdW-DF2 each relaxed the lowest structure and its references again, with no search of its own (so a looser form may be lower in it) and with the slab scaled to its own lattice, at 510 eV (570 for vdW-DF2). The free adsorbate is in a box, at Γ with 0.01 eV of smearing, relaxed from a conformer that the learned potential OrbMol chose. The DFT code's cutoffs are the middle of a smooth edge, and its single points have its search for lower electronic states. The slab's runs have no spin.", "slab": "The slab was cut from the bulk crystal, with 4 atomic layers. The lowest 2 are held at the bulk's places. Its cell has 64 Ir and 4 O, and one adsorbate on one side, which is 0.98 per nm².", "search": "The learned potential PET-MAD with D3 and another learned potential proposed poses from 240 starts and 48 further moves. DFT took a few steps in 14 trials, and went on to relax 4. The search was for the whole molecule, and didn't look for its reactions, whose products may lie much lower. A further search with PET-MAD, from 80 more starts, let the molecule's ligands slip on its metal, and DFT's trials include its best whole poses. Starts were put in contact, so a barrier may lie between the gas and a structure here.", "known_errors": "This sort of face wasn't checked against measurements. On others r²SCAN+rVV10 mostly bound small adsorbates too strongly, with mean errors of 23% for atoms, radicals and CO on bare metals, 31% for other molecules there and 41% on bare conducting compounds. Against the RPA on its own structures, on Cu, Ru, Mo and TiN, r²SCAN+rVV10 bound molecules more strongly by 0.42 eV on average (44%, in 38 cases), and atoms and radicals by 0.45 eV (12%, in 17). rev-vdW-DF2 did so by 21% and 13%. In 70 random cases, two searches that were at least as thorough as this one differed by over 0.05 eV in five (by up to 1.2 eV, or about 50%), and in a sixth only one of them found a minimum with the molecule whole. So a lower structure is missed in a few per cent or more. In 25 cases, 1.3 to 2 times the area moved the energy by 0.02 eV on average (1%), and 0.19 at most. On ten metallic faces two more held layers moved CO's and O's energies by 0.06 eV on average (2%), and by 0.13 at most. ", "adsorption_energy_eV": {"r²SCAN+rVV10": -1.45, "rev-vdW-DF2": -1.2, "vdW-DF2": -0.81}, "agreement": "The 3 functionals agree on the sign. They span 0.64 eV, or 44% of r²SCAN+rVV10's value.", "log10_of_the_desorption_rate_per_s": {"about": "Only an estimate, which takes the binding energy for the barrier. Its prefactor of 1e16 per second is assumed, and could be off by two or three powers of ten. Each 0.1 eV of error in the energy is about another, and r²SCAN+rVV10 mostly binds too strongly, so the true rate is probably higher, and may lie outside the range. A reaction may come first.", "150 °C": {"r²SCAN+rVV10": -1, "range_over_the_functionals": [-1, 6]}, "300 °C": {"r²SCAN+rVV10": 3, "range_over_the_functionals": [3, 9]}}, "in_r²SCAN+rVV10": {"geometry": {"about": "A bond here is a distance within 0.4 Å of the sum of two covalent radii, or 0.3 Å with H.", "binding": "1 of its C is bonded to 1 Ir of the surface.", "bonds_to_the_surface": {"adsorbate C (which had bonds to 2 C, 1 H and 1 Pt) to surface Ir": {"ang": [2.26], "bond_index_ICOBI": [0.36]}}, "height_of_its_lowest_C_over_the_outermost_O_ang": 1.09, "its_most_changed_bonds_free_and_adsorbed_ang": {"Pt–C": [[2.325, 2.423], [2.332, 2.355], [2.349, 2.371], [2.327, 2.31]], "C–C": [[1.413, 1.473], [1.431, 1.475], [1.434, 1.394], [1.428, 1.398]], "C–H": [[1.079, 1.097], [1.092, 1.089], [1.09, 1.092], [1.093, 1.095]]}, "largest_move_in_the_slab_but_for_H_ang": {"Ir": 0.12}, "shortest_distance_to_its_periodic_images_ang": 4.44}, "parts_of_the_energy_eV": {"straining_the_slab": 0.13, "straining_the_adsorbate": 0.54, "between_its_periodic_images_without_the_slab": -0.02, "joining_the_two_in_those_shapes": -2.1}, "rVV10's_term_within_the_whole_eV": -0.77, "bader_charges_e": {"net_on_the_adsorbate's_atoms": 0.35, "at_its_closest_bonds_before_and_after": {"adsorbate C (which had bonds to 2 C, 1 H and 1 Pt)": [-0.09, -0.18], "surface Ir": [-0.06, 0.04]}}, "dipole_of_the_free_adsorbate_debye": 1.8, "work_function_clean_and_covered_eV": [5.76, 4.15], "d_band_centre_of_the_clean_site_from_the_fermi_level_eV": {"Ir": -2.27}, "other_relaxed_structures": [{"binding": "1 of its C is bonded to 1 Ir of the surface; its Pt is bonded to 1 O of the surface. Within the adsorbate 3 Pt–C bonds opened.", "closest_bonds": ["adsorbate C (which had bonds to 2 C, 1 H and 1 Pt) to surface Ir, 2.17 Å", "adsorbate Pt (which had bonds to 8 C) to surface O (which had bonds to 3 Ir), 2.18 Å"], "energy_from_the_same_zero_eV": -1.38}, {"binding": "1 of its H is bonded to 1 Ir of the surface.", "closest_bonds": ["adsorbate H (which had bonds to 1 C) to surface Ir, 1.88 Å"], "energy_from_the_same_zero_eV": -1.32}], "structure": {"about": "In Å, from the slab's nearest atom, with z along the outward normal.", "cell_ang": [[10.844, 0.0, 0.0], [-5.422, 9.391, 0.0], [0.0, 0.0, 29.0]], "adsorbate": ["Pt 0.10 0.19 4.68", "C 1.19 -0.63 2.81", "C 0.74 -1.77 3.50", "C 1.57 -2.89 4.00", "C -0.71 -1.71 3.53", "C -1.13 -0.57 2.85", "C 0.04 0.10 2.26", "H 2.22 -0.37 2.65", "H 1.21 -3.27 4.96", "H 2.62 -2.59 4.11", "H 1.53 -3.71 3.28", "H -1.35 -2.45 3.98", "H -2.15 -0.24 2.74", "H 0.06 1.20 2.23", "C 0.22 -0.59 6.57", "H -0.71 -1.13 6.76", "H 0.36 0.19 7.30", "H 1.07 -1.27 6.58", "C -1.30 1.47 5.47", "H -2.22 0.92 5.66", "H -1.49 2.24 4.71", "H -0.95 1.94 6.38", "C 1.57 1.48 5.30", "H 1.80 2.11 4.44", "H 1.25 2.10 6.13", "H 2.46 0.91 5.58"], "nearest_atoms_of_the_slab": ["Ir 0.00 0.00 0.00", "O -2.71 1.57 1.17", "O 2.70 1.57 1.17", "O -0.01 -3.15 1.15", "Ir 2.72 -0.05 -0.08", "Ir -2.73 -0.06 -0.07", "Ir 1.30 2.40 -0.06", "Ir -1.31 2.40 -0.06", "Ir 1.41 -2.32 -0.06", "Ir -1.43 -2.32 -0.06", "Ir 2.71 -4.69 -0.12", "Ir 4.01 -2.31 -0.05", "Ir 0.00 -4.77 -0.05"]}}, "as_the_other_functionals_relaxed_it": {"rev-vdW-DF2": {"lattice_longer_by_percent": 0.6, "bond_from_its_C_to_Ir_ang": 2.28}, "vdW-DF2": {"lattice_longer_by_percent": 4.0, "binding": "No atom of it is within bonding distance of the surface, and it has no ordinary hydrogen bond.", "distance_from_its_C_to_Ir_ang": 2.89}}, "orbital_levels_from_the_vacuum_eV": {"about": "An empty level within 1.2 eV of the vacuum is left out.", "r²SCAN+rVV10": {"free_adsorbate": {"highest_filled": -5.28}}}, "runs_below": "They are those on the slab with its adsorbate, and any that ran out of memory. The references' had like inputs, and are left out with their warnings. The first steps were stopped after six on purpose, which the DFT code can call a failure.", "run_times": ["relaxations with a learned potential, and not DFT (94 atoms): 40 s on one shared H100.", "search for poses with the learned potential PET-MAD-S 1.6.0 and D3, 2 runs (94 atoms): 1,079 to 1,506 s each on 16 vCPUs (AMD EPYC, Intel Xeon).", "r²SCAN+rVV10 first steps from several poses in the DFT code, 4 runs (94 atoms): 807 to 1,660 s each on 8 vCPUs (AMD EPYC, Intel Xeon).", "r²SCAN+rVV10 relaxation, 4 runs (94 atoms): 529 to 1,921 s each on 8 vCPUs (AMD EPYC, Intel Xeon).", "run in the DFT code that needed more memory: 503 s on 8 vCPUs (AMD EPYC).", "r²SCAN+rVV10 single point (94 atoms): 1,444 s on 16 vCPUs (Intel Xeon).", "r²SCAN+rVV10 single point, 2 runs (94 atoms): 432 to 611 s each on 8 vCPUs (AMD EPYC).", "rev-vdW-DF2 relaxation (94 atoms): 295 s on 8 vCPUs (AMD EPYC).", "rev-vdW-DF2 single point (94 atoms): 122 s on 8 vCPUs (AMD EPYC).", "vdW-DF2 relaxation (94 atoms): 804 s on 8 vCPUs (AMD EPYC).", "vdW-DF2 single point (94 atoms): 263 s on 16 vCPUs (Intel Xeon)."]}